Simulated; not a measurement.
{"formula": "Sn6AsSe3S2", "space_group": "C2/m", "property": "orbital make-up of the electronic states", "method": {"name": "r²SCAN+rVV10, with Löwdin's projections of the states", "program": "our DFT code", "known_error": "In our tests on 61 crystals, our DFT code and VASP agreed within 0.05 eV on a centre and 1 point on a share nine times in ten, but another choice of orbitals often changes a share by 10 to 60% of itself, and typically moves a centre by 0.1 eV, or by 0.3 for an early metal's d and 0.7 for a metal's p."}, "notes": ["Our DFT code projects the states on free atoms' orbitals, made orthogonal by Löwdin's method, and our own script averages over energy, so counts and shares are approximate.", "A shell's centre is the mean energy of the middle 80% of its filled states, over all its element's atoms, and its marks are the means around their 10% and 90% points. Its count includes its share of the bonds, so a formally empty shell has one too.", "Energies are from the Fermi level, and states are counted down to −17 eV. A shell may have gaps between its marks, so its centre is a mean and needn't be a level. Weight in a distant band can pull a mark far out, and the centre too.", "Densities of states are of both spins, and are converged to about 5%, except beside narrow peaks and in dips. Those at the Fermi level are averaged over about 0.1 eV, so beside a steep edge they take in its tail.", "The rest of the states lies in shells that aren't named, such as most elements' outer s, or in no orbital, as between the atoms.", "These states are calculated without spin–orbit coupling, which would split Se 4p and Sn 5p."], "values": {"filled_shells": {"Sn 5s": {"electrons_per_atom": 1.8, "centre_eV": -6.09, "lower_mark_eV": -9.4, "upper_mark_eV": -0.9}, "Sn 5p": {"electrons_per_atom": 1.8, "centre_eV": null, "lower_mark_eV": null, "upper_mark_eV": -1.0}, "As 4s": {"electrons_per_atom": 1.6, "centre_eV": -10.88, "lower_mark_eV": -11.7, "upper_mark_eV": -5.5}, "As 4p": {"electrons_per_atom": 3.7, "centre_eV": -3.2, "lower_mark_eV": -7.6, "upper_mark_eV": -0.6}, "Se 4p": {"electrons_per_atom": 4.5, "centre_eV": -3.43, "lower_mark_eV": -6.9, "upper_mark_eV": -1.2}, "S 3p": {"electrons_per_atom": 4.6, "centre_eV": -3.62, "lower_mark_eV": -6.9, "upper_mark_eV": -1.3}}, "states_at_the_fermi_level_per_eV_per_atom": 0.28, "mean_states_per_eV_per_atom_in_ranges_from_the_fermi_level": {"−1.5 to 0 eV": 0.4, "−0.3 to 0 eV": 0.32, "0 to 0.3 eV": 0.23, "0 to 1.5 eV": 0.19}, "shares_at_the_fermi_level_percent": {"Sn 5s": 25, "Sn 5p": 24, "Se 4p": 21, "As 4p": 13, "S 3p": 10, "As 4s": 1, "the rest": 5}, "states_at_the_fermi_level_per_eV_per_atom_of_its_element": {"Sn 5s": 0.14, "Sn 5p": 0.14, "As 4s": 0.022, "As 4p": 0.44, "Se 4p": 0.24, "S 3p": 0.17}}, "structure": {"cell": {"a": 7.167, "b": 12.455, "c": 7.185, "beta": 109.31}, "sites": [["Sn", "4i", 0.248, 0, 0.7562], ["Sn", "8j", 0.2443, 0.1651, 0.2374], ["As", "2a", 0, 0, 0], ["Se", "2d", 0, 0.5, 0.5], ["Se", "4h", 0, 0.1614, 0.5], ["S", "4g", 0, 0.3303, 0]], "relaxed_in": "r²SCAN+rVV10", "starting_structure": "a calculated one from the Alexandria database"}, "ground_state": {"method": "r²SCAN+rVV10", "program": "our DFT code", "energy_above_hull_meV_per_atom": 69, "magnetic_order": "none"}, "notes_on_the_results": {"notes": ["Part of Sn 5p lies far down, among the s bands, which pull its lower mark down to −12.9 eV, and can pull its centre too, which comes out at −4.54 eV, so neither is given as a value.", "Within 1.5 eV of the Fermi level the density of states, per eV and atom and averaged over about 0.1 eV, is highest (0.55) at −0.65 eV. Within 1.5 eV of the Fermi level it is lowest (0.010) at +0.60 eV."]}, "run_times": {"this_property": ["Our DFT code, r²SCAN+rVV10 single point with density of states (12 atoms, 6×6×6 k-mesh, 1,210-point k-mesh for the density of states): 64 s on 16 vCPUs (AMD EPYC)."]}}